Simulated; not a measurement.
{"formula": "Ta14NbRu", "space_group": "Cmmm", "property": "Bader charges", "method": {"name": "r²SCAN, with Bader's analysis of the density", "program": "our DFT code", "known_error": "In our tests on over 100 crystals, our DFT code's and VASP's mean charges of an element differed by 0.01 e in the median, and by about 0.3 e at most, in perchlorates, where our DFT code's match a calculation with all the electrons."}, "notes": ["Sites are numbered by element in the order of the structure's list, and are given only where an element's atoms differ by 0.05 e or more.", "A Bader charge is not an oxidation state: in a salt it's usually smaller, and in an alloy it also counts how the atoms share the space.", "Our own script averages the atoms' charges, and gives any maximum of the density on a bond between two like atoms of a non-metal or metalloid to those atoms.", "Electrons between the atoms, as in an electride, count as an atom's unless the density has a maximum there.", "The values leave out spin–orbit coupling."], "structure": {"cell": {"a": 6.568, "b": 9.297, "c": 9.269}, "sites": [["Ta", "2a", 0, 0, 0], ["Ta", "2b", 0.5, 0, 0], ["Ta", "4e", 0.25, 0.25, 0], ["Ta", "4f", 0.25, 0.25, 0.5], ["Ta", "8n", 0, 0.2517, 0.2476], ["Ta", "8o", 0.247, 0, 0.2582], ["Nb", "2c", 0.5, 0, 0.5], ["Ru", "2d", 0, 0, 0.5]], "relaxed_in": "r²SCAN", "starting_structure": "a calculated one from the Alexandria database"}, "values": {"mean_charges_e": {"Ta": 0.1, "Nb": 0.14, "Ru": -1.5}, "charges_of_unlike_sites_e": {"Ta1": 0.07, "Ta2": 0.06, "Ta3": -0.01, "Ta4": 0.29, "Ta5": 0.0, "Ta6": 0.17}, "mean_basin_volumes_Å3": {"Ta": 17.6, "Nb": 16.4, "Ru": 20.6}}, "ground_state": {"method": "r²SCAN", "program": "our DFT code", "energy_above_hull_meV_per_atom": 18, "magnetic_order": "none"}, "run_times": {"this_property": ["Our DFT code, r²SCAN single point with Bader charges (16 atoms, 800 k-points): 49 s on 16 vCPUs (AMD EPYC)."]}}